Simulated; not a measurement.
{"formula": "YO(NO3)", "space_group": "Pcca", "property": "Seebeck coefficient against doping and temperature", "of": {"carriers": "holes"}, "method": {"name": "Boltzmann equation at a constant relaxation time, on HSE06's bands with spin–orbit coupling, as our own script fitted them to its levels and r²SCAN's", "program": "The DFT code and BoltzTraP2 26.3.1", "known_error": "In our only tests with gaps over 1 eV in r²SCAN, on three oxides and TiCoSb, whose gaps reach 2.2 eV, it fell short of all 14 measured coefficients, typically by a third."}, "notes": ["BoltzTraP2 interpolated the bands from 150 k-points that symmetry leaves distinct, and misses further points near the edges by about 2 meV.", "Each mass is that of one parabolic band with as many holes and the same conductivity or Seebeck coefficient.", "While one sign of carrier conducts, the coefficient depends on how the relaxation time changes with energy, and not on its length. The second set of values has scattering in proportion to the density of states, which in doped crystals missed measurements by more, nearly always falling short, and sometimes had the wrong sign.", "Doping only moves the Fermi level in the static crystal's bands, which is crude at 10²¹ per cm³. Phonon drag and polarons are left out, and whether the crystal can be so doped or so heated isn't calculated.", "The remaining notes are on the crystal's structure and ground state.", "The gap in r²SCAN+rVV10 is typically 20 to 30% too narrow, by our tests."], "caution": "Some of these results are doubtful; see the notes after them.", "values": {"net_doping_per_cm3": [1e+18, 1e+19, 1e+20, 1e+21], "seebeck_coefficient_microvolt_per_K": {"300 K": [745, 546, 349, 162], "600 K": [810, 611, 413, 215], "900 K": [833, 635, 436, 236]}, "seebeck_coefficient_with_scattering_by_density_of_states_microvolt_per_K": {"300 K": [708, 510, 315, 145], "600 K": [806, 608, 410, 220], "900 K": [837, 638, 440, 242]}, "seebeck_coefficient_by_axis_microvolt_per_K": {"a": {"300 K": [770, 572, 373, 175], "600 K": [820, 622, 423, 222], "900 K": [839, 640, 442, 240]}, "b": {"300 K": [727, 529, 334, 164], "600 K": [843, 647, 450, 262], "900 K": [950, 753, 556, 365]}, "c": {"300 K": [730, 532, 335, 153], "600 K": [802, 604, 406, 210], "900 K": [828, 630, 431, 231]}}, "conductivity_over_relaxation_time_1e18_per_ohm_m_s": {"300 K": [0.014, 0.14, 1.4, 13], "600 K": [0.013, 0.13, 1.3, 12], "900 K": [0.012, 0.12, 1.2, 12]}, "conductivity_over_relaxation_time_by_axis_1e18_per_ohm_m_s": {"a": {"300 K": [0.015, 0.15, 1.5, 16], "600 K": [0.016, 0.16, 1.6, 16], "900 K": [0.016, 0.16, 1.6, 15]}, "b": {"300 K": [9.4e-05, 0.00094, 0.0092, 0.081], "600 K": [8.9e-05, 0.0009, 0.009, 0.09], "900 K": [0.00012, 0.0012, 0.012, 0.12]}, "c": {"300 K": [0.025, 0.25, 2.5, 23], "600 K": [0.022, 0.22, 2.2, 21], "900 K": [0.02, 0.2, 1.9, 19]}}, "fermi_level_below_the_valence_band_top_eV": {"300 K": [-0.16, -0.1, -0.04, 0.03], "600 K": [-0.38, -0.26, -0.14, 0.0], "900 K": [-0.6, -0.42, -0.24, -0.05]}, "conductivity_mass_in_electron_masses": {"300 K": [2.1, 2.1, 2.1, 2.2], "600 K": [2.2, 2.2, 2.2, 2.3], "900 K": [2.4, 2.4, 2.4, 2.4]}, "seebeck_mass_in_electron_masses": {"300 K": [7.0, 7.0, 7.0, 6.8], "600 K": [5.8, 5.8, 5.8, 5.5], "900 K": [4.6, 4.6, 4.6, 4.3]}, "highest_power_factor_over_relaxation_time_1e10_W_per_m_K2_s": {"300 K": 34, "600 K": 57, "900 K": 64}, "doping_at_that_power_factor_per_cm3": {"300 K": 1e+21, "600 K": 1e+21, "900 K": 1e+21}, "seebeck_coefficient_at_that_power_factor_microvolt_per_K": {"300 K": 162, "600 K": 215, "900 K": 236}, "gap_of_these_bands_eV": 4.53}, "structure": {"cell": {"a": 5.449, "b": 9.185, "c": 5.45}, "sites": [["Y", "4c", 0, 0.1228, 0.25], ["N", "4c", 0, 0.6434, 0.25], ["O", "4c", 0, 0.5136, 0.25], ["O", "4d", 0.25, 0, 0.0105], ["O", "8f", 0.1404, 0.2823, 0.8926]], "relaxed_in": "r²SCAN+rVV10", "starting_structure": "a calculated one from the Materials Project"}, "ground_state": {"method": "r²SCAN+rVV10", "program": "dft", "energy_above_hull_meV_per_atom": 0, "magnetic_order": "none"}, "notes_on_the_results": {"notes": ["The bands are r²SCAN's, corrected by a fit to HSE06's own levels at 50 k-points. Near the edges the fit misses a point that is left out of it by about 7 meV, on average.", "The bands have a gap of 4.53 eV, against a gap of 3.30 eV in r²SCAN with spin–orbit coupling.", "Within 0.3 eV of their top, the valence bands have maxima at the zone-boundary point k = (0.5, 0, 0) (one valley, shared by 2 bands), at the zone-boundary point k = (0, 0.5, 0.5) (one valley, shared by 2 bands, 0.02 eV lower), at Γ (one valley, 0.11 eV lower) and at a point near k = (0.15, 0, 0) (2 valleys, 0.27 eV lower). Here k is in the reciprocal axes of the conventional cell. Near the valence band's top the fit misses one of HSE06's own levels by 47 meV, so a valley there may be only the fit's, and the holes' masses and coefficients may be well off. Valleys with a barrier of under 15 meV between them count as one.", "The values without an axis are for grains of all orientations side by side. It can conduct under 5% as well along b as it does at best, so the coefficient there is of little use.", "The highest power factor is sought among the dopings of 10¹⁷ to 10²¹ per cm³ that give the coefficient the carriers' own sign, and leave the Fermi level within 0.5 eV of the gap. At 300, 600 and 900 K it is still rising at one of those limits.", "The remaining notes are on the crystal's structure and ground state.", "Only estimates put some other structures of this formula higher, so one may still be lower. They rest partly on a stored DFT result in the DFT code's r²SCAN, shifted by a fit to the scale of the DFT code's r²SCAN+rVV10, and partly on a structure that a learned potential relaxed, and DFT didn't."]}, "run_times": {"this_property": ["r²SCAN single point (24 atoms, 36 k-points): 9 s on 4 vCPUs (AMD EPYC).", "r²SCAN single point (24 atoms, 150 k-points): 8 s on 16 vCPUs (AMD EPYC).", "r²SCAN single point with band energies (24 atoms, 36 k-points, bands at 72 k-points): 12 s on 16 vCPUs (AMD EPYC).", "r²SCAN single point with band energies, 2 runs (24 atoms, 36 k-points): 13 s (bands at 14 k-points) and 15 s (bands at 27 k-points) on 4 vCPUs (AMD EPYC).", "r²SCAN+SOC single point with band energies, 5 runs (24 atoms, 36 k-points): from 16 s (bands at 4 k-points) to 64 s (bands at 77 k-points) on 16 vCPUs, summing to 2.7 min.", "Gaussian-process model of a hybrid's correction to the bands, 4 runs: 1 to 2 s each on 4 vCPUs (AMD EPYC), summing to 6 s.", "HSE06+SOC single point with band energies, 4 runs (24 atoms, 18 k-points, light settings): from 66 s (bands at 9 k-points) to 1.8 min (bands at 12 k-points) on 32 vCPUs (Intel Xeon), summing to 6.0 min.", "BoltzTraP2, band interpolation and Boltzmann transport (24 atoms, 14 bands, 150 irreducible k-points): 4 s on 4 vCPUs (AMD EPYC).", "BoltzTraP2, band interpolation and search for valleys (24 atoms, 14 bands, 150 irreducible k-points): 2 s on 4 vCPUs (AMD EPYC).", "Together these used 4.1 vCPU-hours."]}}